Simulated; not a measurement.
{"formula": "LiMo2O3(PO4)2", "space_group": "P2_1/m", "property": "relaxed structure and formation energy", "method": {"name": "r²SCAN+U (U = 2.7 eV on Mo)", "program": "dft", "known_error": "On oxides and halides with a U in our tests, it missed measured formation enthalpies by 0.03 eV per atom and volumes by 1% on average. Its competing phases and elements may have used any of our builds. Put on one zero, their energies agreed within 0.13 meV per atom in nine of ten, but about one magnetic run in fifty ended in another state."}, "notes": ["A learned potential took the relaxation's first steps, and DFT finished it. No distortion of lower symmetry was looked for, except any that an order of spins or orbitals brings, so the crystal may be unstable against one.", "The hull is built from a list of measured and predicted phases of these elements, in the same method. Most of those were relaxed by a learned potential and then loosely by DFT, which in a few left the potential's cell as it was.", "The energies of the metals with a U, and of O₂, F₂ and Cl₂, each have a shift that is fitted to measured formation enthalpies.", "A label such as Li1 counts that element's sites, in the structure's order.", "The formation energy is relative to bcc Li, Mo's fitted energy, black P (measured enthalpies usually start from red P or else from white P, which lies higher) and O₂'s fitted energy.", "Our list of phases has no other structure of this formula, so none was compared.", "The gap in r²SCAN+U may be too narrow, but a U on Mo or W can also open a gap in a crystal that is really a metal.", "r²SCAN+U can choose the wrong magnetic order, or give one to a crystal that really has none.", "A U can give moments to a compound with one d electron that really has none, as it does the metal SrVO₃, and VO₂, whose ions really pair."], "caution": "Some of these results are doubtful; see the notes after them.", "structure": {"cell": {"a": 7.777, "b": 12.71, "c": 8.53, "beta": 107.33}, "sites": [["Li", "2a", 0, 0, 0], ["Li", "2e", 0.3424, 0.25, 0.5368], ["Mo", "2e", 0.1837, 0.25, 0.1533], ["Mo", "2e", 0.7608, 0.25, 0.8107], ["Mo", "4f", 0.2283, 0.5019, 0.6545], ["P", "2e", 0.1776, 0.25, 0.7552], ["P", "2e", 0.6381, 0.25, 0.4014], ["P", "4f", 0.3147, 0.0087, 0.2644], ["O", "2c", 0, 0, 0.5], ["O", "2e", 0.1468, 0.25, 0.3398], ["O", "2e", 0.2597, 0.25, 0.9398], ["O", "2e", 0.4572, 0.25, 0.2682], ["O", "2e", 0.5942, 0.25, 0.8954], ["O", "2e", 0.5982, 0.25, 0.5697], ["O", "2e", 0.9582, 0.25, 0.0233], ["O", "2e", 0.9742, 0.25, 0.7069], ["O", "4f", 0.1624, 0.5152, 0.8243], ["O", "4f", 0.2059, 0.5906, 0.1918], ["O", "4f", 0.2058, 0.0949, 0.1433], ["O", "4f", 0.2478, 0.1562, 0.6744], ["O", "4f", 0.2507, 0.6532, 0.6097], ["O", "4f", 0.3159, 0.0334, 0.4371], ["O", "4f", 0.4965, 0.5026, 0.7562]], "relaxed_in": "r²SCAN+U (U = 2.7 eV on Mo)", "before_relaxation": {"source": "a calculated one from the Materials Project", "space_group": "P2_1/m", "cell": {"a": 7.913, "b": 12.896, "c": 8.665, "beta": 107.38}, "sites": [["Li", "2a", 0, 0, 0], ["Li", "2e", 0.3438, 0.25, 0.536], ["Mo", "2e", 0.1883, 0.25, 0.1527], ["Mo", "2e", 0.7644, 0.25, 0.8095], ["Mo", "4f", 0.2304, 0.5016, 0.6519], ["P", "2e", 0.1786, 0.25, 0.7552], ["P", "2e", 0.6387, 0.25, 0.4016], ["P", "4f", 0.3142, 0.008, 0.264], ["O", "2c", 0, 0, 0.5], ["O", "2e", 0.1478, 0.25, 0.3385], ["O", "2e", 0.2617, 0.25, 0.9385], ["O", "2e", 0.4584, 0.25, 0.2698], ["O", "2e", 0.5967, 0.25, 0.8947], ["O", "2e", 0.5997, 0.25, 0.5688], ["O", "2e", 0.9619, 0.25, 0.0237], ["O", "2e", 0.9768, 0.25, 0.7086], ["O", "4f", 0.1659, 0.5156, 0.8235], ["O", "4f", 0.205, 0.5898, 0.1903], ["O", "4f", 0.208, 0.0944, 0.1438], ["O", "4f", 0.247, 0.1569, 0.6737], ["O", "4f", 0.2518, 0.6539, 0.6103], ["O", "4f", 0.3144, 0.032, 0.4356], ["O", "4f", 0.4982, 0.5015, 0.7545]]}}, "values": {"formation_energy_eV_per_atom": -2.259, "energy_above_hull_meV_per_atom": 3, "band_gap_eV": 1.45, "gap_is_direct": false, "least_direct_gap_eV": 1.48, "density_g_per_cm3": 3.6, "volume_Å3_per_atom": 12.58, "magnetic_order": "ferrimagnetic", "kind_of_order_is_decided_in_this_method": false, "net_moment_μB_per_formula_unit": 0.5, "dimensions_of_bonding": 3, "is_polar": false, "nearest_neighbours_Å": {"P–O": 1.5, "Mo–O": 1.66, "Li–O": 1.9}, "neighbours": {"Li1": "6 O (2 at 2.08 and 4 at 2.24 Å) [LiO₆ octahedron, angles 67 to 113°]", "Li2": "4 O (1 at 1.90, 1 at 1.92 and 2 at 1.96 Å) [LiO₄, with angles of 75, 101, 118 and 130°]", "Mo1": "6 O at 1.70 to 2.08 Å [MoO₆ octahedron, uneven bonds, angles 84 to 100°]", "Mo2": "6 O (1 at 1.66 and 5 at 2.00 to 2.10 Å) [MoO₆ octahedron, uneven bonds, angles 83 to 97°]", "Mo3": "6 O at 1.68 to 2.20 Å [MoO₆ octahedron, uneven bonds, angles 80 to 100°]", "P1, P2 and P3": "4 O at 1.50 to 1.57 Å", "O1": "2 Mo at 1.87 Å (180° apart)", "O2": "1 Mo at 1.70 Å and 1 Li at 1.90 Å", "O3, O4, O8, O13, O14 and O15": "1 P at 1.50 to 1.53 Å and 1 Mo at 1.98 to 2.20 Å (P–O–Mo 140 to 162°)", "O5": "1 Mo at 1.66 Å", "O6, O11 and O12": "1 P at 1.56 to 1.57 Å, 1 Li at 1.92 to 2.08 Å and 1 Mo at 1.98 to 2.07 Å", "O7": "2 Mo at 1.77 and 2.00 Å (157° apart)", "O9": "1 Mo at 1.68 Å and 1 Li at 2.24 Å", "O10": "1 P at 1.54 Å, 1 Mo at 2.04 Å and 1 Li at 2.24 Å"}, "shortest_distances_of_other_pairs_Å": {"Li–Mo": 3.13, "Mo–Mo": 3.69}, "lowest_mixture_of_other_formulas": [{"formula": "LiMoO2(PO4)", "space_group": "P2_1/c", "share_of_atoms": 0.562, "formation_energy_eV_per_atom": -2.272}, {"formula": "MoO(PO4)", "space_group": "P4/n", "share_of_atoms": 0.438, "formation_energy_eV_per_atom": -2.251, "structure_is_from": "the Materials Project"}], "energy_above_that_mixture_meV_per_atom": 3}, "notes_on_the_results": {"notes": ["The lowest orders that were compared lie within 1 meV per magnetic atom of each other, so in this method the crystal would order only below about 10 K, if at all, unless other pairs of spins couple more strongly.", "Through its 6 O, Li1 shares edges with 2 P, and corners with 6 Mo. Through its 4 O, Li2 shares an edge with 1 P, and corners with 4 Mo and 1 P. Through their 6 O, Mo1 and Mo2 each share corners with 3 Li, 1 Mo (Mo–O–Mo 157°) and 4 P. Through its 6 O, Mo3 shares corners with 2 Li, 1 Mo (Mo–O–Mo 180°) and 4 P. Through their 4 O, P1 and P3 each share an edge with 1 Li, and corners with 4 Mo. Through its 4 O, P2 shares corners with 1 Li and 4 Mo.", "The relaxed crystal is itself among the listed phases, one from the Materials Project, and the Materials Project or the COD lists a sample in its space group.", "The magnetic order is undecided, since the lowest states are too close to rank with confidence.", "The gap depends on the order: in r²SCAN+U and on the same k-points, another state, with opposed spins and no net moment, has a gap that is 0.17 eV narrower.", "Occupations of the d shells' natural orbitals, out of 1 for each spin, with U = 2.7 eV on Mo: Mo1, majority 0.43, 0.42, 0.39, 0.38, 0.36 and minority 0.42, 0.39, 0.37, 0.36, 0.30; Mo2, majority 0.94, 0.42, 0.39, 0.38, 0.31 and minority 0.39, 0.32 × 2, 0.31, 0.14; Mo3, majority 0.72, 0.41, 0.39, 0.37, 0.34 and minority 0.39, 0.35, 0.34, 0.32, 0.22.", "The electrons with a U may settle in several states, and this is the lowest that a search found in this cell.", "The band gap runs from the top of the valence bands at the zone-boundary point k = (0.5, 0.5, 0) in the majority spin to the bottom of the conduction bands at the zone-boundary point k = (0, 0.5, 0.5) in the other. The least direct gap within one spin lies at the zone-boundary point k = (0.5, 0.5, −0.5). Here k is in the reciprocal axes of the conventional cell."]}, "run_times": {"relaxation_and_ground_state": ["The learned potential PET-MAD, first guess at the structure, which DFT may not use (64 atoms): 25 s on 4 vCPUs (AMD EPYC).", "r²SCAN+U single point, 34 runs: from 13 s (64 atoms, 12 k-points, light settings) to 97 s (128 atoms, 30 k-points, spin-polarised) on 16 vCPUs, summing to 22 min.", "r²SCAN+U relaxation, 3 runs (64 atoms): from 23 s (12 k-points, 8 steps) to 1.9 min (24 k-points, spin-polarised, 14 steps) on 16 vCPUs (AMD EPYC), summing to 3.4 min.", "r²SCAN+U search for the lowest filling of the orbitals (64 atoms, 4 k-points, spin-polarised, light settings): 2.1 min on 16 vCPUs (AMD EPYC).", "r²SCAN+U single point with band energies, 2 runs (64 atoms, 60 k-points, spin-polarised): 2.4 min (bands at 104 k-points) and 2.6 min (bands at 83 k-points) on 16 vCPUs (AMD EPYC).", "Together these used 8.6 vCPU-hours."]}}